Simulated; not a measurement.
{"subject": "A step of wet etching: the Al–N bond of Al(NH₂)₂(NH₃)–NHAl(NH₂)₂(NH₃), attacked in water by F⁻, with 3 further water molecules", "context": "The cluster is a free molecule that stands for one site of AlN, with no lattice to hold it. A metal starts with at most four neighbours here, fewer than it has in many solids, and so may react far more easily than its film. Its levels include its uptake of water, which is taken to be fast, so they aren't like for like with a nonmetal's. It can take up only the case's own few waters, which it shares with any second metal, so it may still have too few. The etchant is met in ammonium fluoride and buffered HF. Clusters and etchants are crossed systematically, so this needn't be a workable etch, and one step's rate isn't a film's etch rate.", "cluster_smiles": "[NH2][Al]([NH2])(<-[NH3])[NH:2][Al:1]([NH2])([NH2])<-[NH3]", "etchant_smiles": "[F-:3]", "numbered_atoms": "1 is the centre, 2 leaves it, and 3 or an atom like it attacks. Protons on N, O, S and halogens are free to move, so the names are of the starting forms.", "total_charge": -1, "method": {"search": "A learned potential (OrbMol-v2), with a correction for the solvent that we fitted to DFT, searched at random for the complexes, intermediates and saddles, with protons passing directly or by way of the other molecules. It kept only paths on which the named etchant breaks the named bond, though a water may bind the centre too, and which leave the cluster's other bonds whole. So an attack by another of the molecules, on another bond or on a capping group may be faster. It also left out structures with a further bridge to a metal, which can be much lower. Most of that search ran on a quicker network that we taught to copy the potential, which then refined the lowest. A second search tried more of the waters on each metal, and other ways of sharing them and their protons, at the minima and saddles of the likelier paths, and a third did so again at those that then seemed to decide the barrier. DFT converged those that seemed clearly lower, and ωB97M-V chose among them. B3LYP-D4 binds each of a metal's ligands about 10 kJ/mol more weakly than ωB97M-V. That, and its liking for H₃O⁺, were then allowed for in choosing those forms, the paths and the side wells. All structures are closed shells, so no path by way of radicals, or of the solid's own electrons and holes, was searched.", "structures_and_vibrations": "B3LYP-D4 in PySCF, in a C-PCM continuum of water with SMD's radii (but at least 2 Å for metals), then converged the lowest candidates, followed each saddle downhill to both its ends by relaxations in short steps, and gave the vibrations, by differences of its forces. Its basis is def2-SVP on H to F, and def2-TZVP on heavier atoms without the main groups' f functions, with diffuse functions on N, chalcogens and halogens. Every structure, vibration and energy here is from DFT or beyond. ", "energies": "Final energies are single points by PySCF, in the def2-TZVPD basis with density fitting, in SMD's continuum of water at 25 °C, with SMD18's radii for Br and I and at least 2 Å for each metal. Elements past Kr have def2's scalar-relativistic core potentials, and there is no other relativity, no spin–orbit coupling and no counterpoise correction. The second continuum is C-PCM, with 1.2 times the van der Waals radii (1.32 Å for H, and at least 2.4 Å for metals) and no surface tensions. The values in a vacuum are on the same structures. There most ions with two or more negative charges don't bind their last electrons, which only the basis holds in. CCSD(T) is a composite estimate of its basis limit in a vacuum, with ωB97M-V's solvation energy added: Hartree–Fock in quadruple zeta, MP2's correlation extrapolated from triple and quadruple zeta (both by PySCF), and Psi4's DLPNO-CCSD(T) less its local MP2 in triple zeta, with its normal cut-offs, but for a tight one on pairs and looser ones on triples. The bases are jun-cc-pV(n+d)Z for H, B to F and Al to Cl, cc-pwCVnZ for the d block, and aug-cc-pwCVnZ less its highest diffuse shell for the heavier p block, with core potentials from Cu on. The d block's outer cores and the heavier p block's d shells are correlated, and other cores are frozen. On 14 small reactions of ours, the local approximation was 0.014 eV (0.6% of their mean size) from canonical CCSD(T) on average, and at most 0.04 eV (3%), and bound every complex a little too weakly.", "charges_and_bond_orders": "Charges, Wiberg's bond orders (both in intrinsic atomic orbitals) and frontier levels are ωB97M-V's in SMD. Atoms are numbered by their lines in that point's own structure, and angles are in degrees.", "free_energies": "A free energy adds to each method's energy the zero-point and thermal terms of a rigid rotor and harmonic oscillator, with Grimme's free-rotor entropy for soft modes, at 1 mol/L. Each state is the lowest arrangement that was found for it, with no symmetry number or entropy of conformers, so values are for one bond. Changes of conformer and of hydrogen bonds, the moves of protons away from an intermediate's centre or within the reactants' and products' complexes, and a metal's uptake of water are all taken to be fast.", "barriers_and_rates": "The barrier is the largest rise in free energy along the path, from the separate reactants, their complex, or any intermediate that is reached before that rise's top. B3LYP-D4, with estimated thermal terms, judges which minima off the path are so reached. But where such a minimum seemed deep enough to raise the barrier, and its way in lay within about 30 kJ/mol of that top, ωB97M-V at 25 °C settles it for all methods. Every method's barrier is along the path that is lowest by ωB97M-V, which needn't be its own lowest. Rates are Eyring's, with no tunnelling or recrossing. The continuum is that of pure water at 25 °C at every temperature, which is a rough stand-in for a hot or concentrated bath, and its own entropy is counted in the energy. Bringing molecules together costs a gas's entropy here, so a barrier from the separate reactants probably grows too fast with temperature, by roughly 15 kJ/mol in 100 K, and these rates give no reliable activation energy."}, "known_errors": "These calculations missed their check against measurements, in every method. On 31 measured rates of molecules in water, ωB97M-V's barriers are 13 kJ/mol (17%) off on average, which is over a hundredfold in rate. It orders 49 of 53 clearly different pairs of molecules' rates rightly, but its differences are about as far off as the measured ones are large. Against 19 etch rates of Si, Ge and their compounds, each taken as one site's barrier, it's 27 kJ/mol (30%) off, and orders only 16 of 21 clear pairs rightly, so it doesn't predict selectivities. Its 22 activation energies are 30 kJ/mol (51%) too low on average. No molecule tested an oxidation, fluoride's attack on Si, or any bond of Si or Ge but Si–O, and nothing tested HfO₂, ZrO₂, a low-k film or any III–V compound but AlN. For metals, ωB97M-V's barriers are 15 kJ/mol (29%) too low on average for eight exchanges on dissolved Al and Ga. Against nine etch rates of metals' oxides they are 44 (54%) too low, and order only 8 of 14 clear pairs rightly. In our own tests, three new searches in place of the one, with an earlier and less thorough way of following them up, moved 102 barriers by 4 kJ/mol (6%) on average, 13 of them by over 10, and by at most 26. Converging and vibrating the structures again in a triple-zeta basis on every atom moved 21 smaller cases' barriers by 1.2 kJ/mol (1.4%) on average, and by at most 4. The forces leave out the grid's response. Adding it, on a finer grid, moved 34 structures' free energies by 0.3 kJ/mol on average (0.4% of a typical barrier), and by at most 3.", "separate_reactants": {"about": "The zero of every level is the cluster alone at 1 mol/L, and the etchant together with its waters at 1 mol/L, each in the continuum. The cluster's form has NH₂(Al) and NH₂(Al)(Al) in place of the named form's NH(Al)(Al) and NH₃(Al), since none was found that is clearly lower by ωB97M-V. Its metal has taken up no more water there, so the other levels include any that it then binds.", "cluster": {"centre": "Al6", "centre's_charge": 1.43, "centre's_neighbours": [{"atoms": "Al6–N5", "group": "NH₂(Al), which leaves", "length_ang": 1.919, "bond_order": 0.46, "charge": -1.05, "hydrogen_bonds_accepted": 0}, {"atoms": "Al6–N7", "group": "NH₂", "length_ang": 1.812, "bond_order": 0.75, "charge": -1.11, "hydrogen_bonds_accepted": 0, "angle_from_the_leaving_atom": 119}, {"atoms": "Al6–N8", "group": "NH₂", "length_ang": 1.807, "bond_order": 0.75, "charge": -1.11, "hydrogen_bonds_accepted": 0, "angle_from_the_leaving_atom": 107}, {"atoms": "Al6–N9", "group": "NH₃", "length_ang": 1.961, "bond_order": 0.4, "charge": -0.84, "hydrogen_bonds_accepted": 0, "angle_from_the_leaving_atom": 98}], "highest_filled_eV": -8.547, "lowest_empty_eV": 0.521}, "etchant_with_its_waters": {"molecules": "F⁻ + 3 H₂O", "highest_filled_eV": -11.043, "imaginary_modes_counted_as_real_per_cm": ["44i"]}}, "mechanism": "binding first: the metal takes a new group, beside its waters or in place of one, and the bond breaks afterwards", "lowest_path_found": [{"point": "the reactants' complex", "molecules": "Al₂H₂₁N₇O₃ + F⁻", "free_energy_at_25_C_kJ_per_mol": {"ωB97M-V": -124.4, "PBE0-D3(BJ)": -110.9, "r²SCAN-D4": -129.3, "LC-ωPBE-D3(BJ)": -121.4, "ωB97M-V in C-PCM": -107.6}, "energy_without_thermal_terms_by_ωB97M-V_kJ_per_mol": -235.1, "centre": "Al6", "centre's_charge": 1.38, "centre's_neighbours": [{"atoms": "Al6–N5", "group": "NH₂(Al), which leaves", "length_ang": 2.051, "bond_order": 0.4, "charge": -1.01, "hydrogen_bonds_accepted": 0}, {"atoms": "Al6–N7", "group": "NH₃", "length_ang": 2.087, "bond_order": 0.33, "charge": -0.8, "hydrogen_bonds_accepted": 0, "angle_from_the_leaving_atom": 87}, {"atoms": "Al6–N8", "group": "NH₃", "length_ang": 2.054, "bond_order": 0.35, "charge": -0.82, "hydrogen_bonds_accepted": 0, "angle_from_the_leaving_atom": 90}, {"atoms": "Al6–N9", "group": "NH₃", "length_ang": 2.097, "bond_order": 0.33, "charge": -0.81, "hydrogen_bonds_accepted": 0, "angle_from_the_leaving_atom": 88}, {"atoms": "Al6–O12", "group": "OH", "length_ang": 1.871, "bond_order": 0.52, "charge": -1.02, "hydrogen_bonds_accepted": 0, "angle_from_the_leaving_atom": 93}, {"atoms": "Al6–O13", "group": "OH", "length_ang": 1.871, "bond_order": 0.51, "charge": -1.03, "hydrogen_bonds_accepted": 0, "angle_from_the_leaving_atom": 177}]}, {"point": "saddle 1", "what": "Between the two ends of its descents, Al6–F10 forms.", "unstable_mode_per_cm": "138i", "that_mode_mostly_changes": ["Al6–F10"], "free_energy_at_25_C_kJ_per_mol": {"ωB97M-V": -61.1, "PBE0-D3(BJ)": -48.6, "r²SCAN-D4": -65.4, "LC-ωPBE-D3(BJ)": -58.4, "ωB97M-V in C-PCM": -40.6}, "energy_without_thermal_terms_by_ωB97M-V_kJ_per_mol": -159.9, "centre": "Al6", "centre's_charge": 1.4, "centre's_neighbours": [{"atoms": "Al6–N5", "group": "NH₂(Al), which leaves", "length_ang": 1.901, "bond_order": 0.49, "charge": -1.02, "hydrogen_bonds_accepted": 0}, {"atoms": "Al6–N7", "group": "NH₂", "length_ang": 1.827, "bond_order": 0.73, "charge": -1.11, "hydrogen_bonds_accepted": 0, "angle_from_the_leaving_atom": 118}, {"atoms": "Al6–N8", "group": "NH₃", "length_ang": 1.959, "bond_order": 0.41, "charge": -0.84, "hydrogen_bonds_accepted": 0, "angle_from_the_leaving_atom": 116}, {"atoms": "Al6–N9", "group": "NH₂", "length_ang": 1.861, "bond_order": 0.62, "charge": -1.1, "hydrogen_bonds_accepted": 1, "angle_from_the_leaving_atom": 101}, {"atoms": "Al6–F10", "group": "F", "length_ang": 2.627, "bond_order": 0.14, "charge": -0.81, "hydrogen_bonds_accepted": 1, "angle_from_the_leaving_atom": 75}]}, {"point": "intermediate 1", "what": "an intermediate with the bond whole, and a new group other than water on the metal", "molecules": "Al₂H₂₀N₇O₂F + OH⁻", "free_energy_at_25_C_kJ_per_mol": {"ωB97M-V": -122.7, "PBE0-D3(BJ)": -107.8, "r²SCAN-D4": -127.9, "LC-ωPBE-D3(BJ)": -115.8, "ωB97M-V in C-PCM": -102.2}, "energy_without_thermal_terms_by_ωB97M-V_kJ_per_mol": -225.1, "centre": "Al6", "centre's_charge": 1.36, "centre's_neighbours": [{"atoms": "Al6–N5", "group": "NH₂(Al), which leaves", "length_ang": 1.95, "bond_order": 0.45, "charge": -1.02, "hydrogen_bonds_accepted": 0}, {"atoms": "Al6–N7", "group": "NH₃", "length_ang": 2.129, "bond_order": 0.32, "charge": -0.81, "hydrogen_bonds_accepted": 0, "angle_from_the_leaving_atom": 88}, {"atoms": "Al6–N8", "group": "NH₂", "length_ang": 1.872, "bond_order": 0.6, "charge": -1.09, "hydrogen_bonds_accepted": 1, "angle_from_the_leaving_atom": 116}, {"atoms": "Al6–N9", "group": "NH₂", "length_ang": 1.855, "bond_order": 0.7, "charge": -1.1, "hydrogen_bonds_accepted": 0, "angle_from_the_leaving_atom": 117}, {"atoms": "Al6–F10", "group": "F", "length_ang": 1.849, "bond_order": 0.4, "charge": -0.7, "hydrogen_bonds_accepted": 1, "angle_from_the_leaving_atom": 90}], "imaginary_modes_counted_as_real_per_cm": ["81i"]}, {"point": "saddle 2", "what": "Between the two ends of its descents, H14 moves from N1 to N7.", "unstable_mode_per_cm": "1184i", "that_mode_mostly_changes": ["N7–H14", "N1–H14"], "free_energy_at_25_C_kJ_per_mol": {"ωB97M-V": -86.7, "PBE0-D3(BJ)": -72.9, "r²SCAN-D4": -100.9, "LC-ωPBE-D3(BJ)": -80.6, "ωB97M-V in C-PCM": -60.1}, "energy_without_thermal_terms_by_ωB97M-V_kJ_per_mol": -178.1, "centre": "Al6", "centre's_charge": 1.37, "centre's_neighbours": [{"atoms": "Al6–N5", "group": "NH₂(Al), which leaves", "length_ang": 2.036, "bond_order": 0.4, "charge": -1.0, "hydrogen_bonds_accepted": 0}, {"atoms": "Al6–N7", "group": "NH₂", "length_ang": 2.009, "bond_order": 0.41, "charge": -0.94, "hydrogen_bonds_accepted": 1, "angle_from_the_leaving_atom": 94}, {"atoms": "Al6–N8", "group": "NH₃", "length_ang": 2.21, "bond_order": 0.28, "charge": -0.78, "hydrogen_bonds_accepted": 0, "angle_from_the_leaving_atom": 175}, {"atoms": "Al6–N9", "group": "NH₂", "length_ang": 1.954, "bond_order": 0.49, "charge": -1.09, "hydrogen_bonds_accepted": 1, "angle_from_the_leaving_atom": 95}, {"atoms": "Al6–F10", "group": "F", "length_ang": 1.876, "bond_order": 0.41, "charge": -0.73, "hydrogen_bonds_accepted": 0, "angle_from_the_leaving_atom": 90}, {"atoms": "Al6–O12", "group": "OH", "length_ang": 1.919, "bond_order": 0.48, "charge": -1.04, "hydrogen_bonds_accepted": 0, "angle_from_the_leaving_atom": 93}], "other_changing_bonds": [{"atoms": "N1–H14", "length_ang": 1.278, "bond_order": 0.46}, {"atoms": "N7–H14", "length_ang": 1.334, "bond_order": 0.41}]}, {"point": "intermediate 2", "what": "an intermediate with the bond whole, and a new group other than water on the metal", "molecules": "Al₂H₂₀N₇O₂F + OH⁻", "free_energy_at_25_C_kJ_per_mol": {"ωB97M-V": -104.1, "PBE0-D3(BJ)": -93.2, "r²SCAN-D4": -111.9, "LC-ωPBE-D3(BJ)": -98.8, "ωB97M-V in C-PCM": -84.1}, "energy_without_thermal_terms_by_ωB97M-V_kJ_per_mol": -208.9, "centre": "Al6", "centre's_charge": 1.38, "centre's_neighbours": [{"atoms": "Al6–N5", "group": "NH₂(Al), which leaves", "length_ang": 2.077, "bond_order": 0.35, "charge": -1.02, "hydrogen_bonds_accepted": 0}, {"atoms": "Al6–N7", "group": "NH₂", "length_ang": 1.951, "bond_order": 0.51, "charge": -1.07, "hydrogen_bonds_accepted": 1, "angle_from_the_leaving_atom": 93}, {"atoms": "Al6–N8", "group": "NH₃", "length_ang": 2.143, "bond_order": 0.31, "charge": -0.81, "hydrogen_bonds_accepted": 0, "angle_from_the_leaving_atom": 85}, {"atoms": "Al6–N9", "group": "NH₃", "length_ang": 2.08, "bond_order": 0.34, "charge": -0.81, "hydrogen_bonds_accepted": 0, "angle_from_the_leaving_atom": 90}, {"atoms": "Al6–F10", "group": "F", "length_ang": 1.853, "bond_order": 0.43, "charge": -0.72, "hydrogen_bonds_accepted": 0, "angle_from_the_leaving_atom": 170}, {"atoms": "Al6–O12", "group": "OH", "length_ang": 1.883, "bond_order": 0.5, "charge": -1.03, "hydrogen_bonds_accepted": 0, "angle_from_the_leaving_atom": 89}]}, {"point": "saddle 3", "what": "Between the two ends of its descents, Al6–N5 breaks.", "unstable_mode_per_cm": "84i", "that_mode_mostly_changes": ["N5–Al6"], "free_energy_at_25_C_kJ_per_mol": {"ωB97M-V": -80.0, "PBE0-D3(BJ)": -68.7, "r²SCAN-D4": -89.3, "LC-ωPBE-D3(BJ)": -72.0, "ωB97M-V in C-PCM": -58.3}, "energy_without_thermal_terms_by_ωB97M-V_kJ_per_mol": -179.1, "centre": "Al6", "centre's_charge": 1.42, "centre's_neighbours": [{"atoms": "Al6–N5", "group": "NH₂(Al), which leaves", "length_ang": 3.11, "bond_order": 0.08, "charge": -1.08, "hydrogen_bonds_accepted": 0}, {"atoms": "Al6–N7", "group": "NH₂", "length_ang": 1.886, "bond_order": 0.6, "charge": -1.07, "hydrogen_bonds_accepted": 1, "angle_from_the_leaving_atom": 85}, {"atoms": "Al6–N8", "group": "NH₃", "length_ang": 2.035, "bond_order": 0.38, "charge": -0.82, "hydrogen_bonds_accepted": 0, "angle_from_the_leaving_atom": 72}, {"atoms": "Al6–N9", "group": "NH₃", "length_ang": 2.055, "bond_order": 0.34, "charge": -0.82, "hydrogen_bonds_accepted": 0, "angle_from_the_leaving_atom": 86}, {"atoms": "Al6–F10", "group": "F", "length_ang": 1.802, "bond_order": 0.45, "charge": -0.71, "hydrogen_bonds_accepted": 0, "angle_from_the_leaving_atom": 74}, {"atoms": "Al6–O12", "group": "OH", "length_ang": 1.819, "bond_order": 0.56, "charge": -1.01, "hydrogen_bonds_accepted": 0, "angle_from_the_leaving_atom": 165}]}, {"point": "the products' complex", "molecules": "AlH₁₁N₃O₂F + AlH₁₀N₄O⁻", "free_energy_at_25_C_kJ_per_mol": {"ωB97M-V": -134.4, "PBE0-D3(BJ)": -112.4, "r²SCAN-D4": -138.6, "LC-ωPBE-D3(BJ)": -122.2, "ωB97M-V in C-PCM": -104.6}, "energy_without_thermal_terms_by_ωB97M-V_kJ_per_mol": -232.0, "centre": "Al6", "centre's_charge": 1.42, "centre's_neighbours": [{"atoms": "Al6–N5", "group": "NH₂(Al), which leaves", "length_ang": 6.675, "bond_order": 0, "charge": -1.11, "hydrogen_bonds_accepted": 0}, {"atoms": "Al6–N7", "group": "NH₃", "length_ang": 2.107, "bond_order": 0.31, "charge": -0.79, "hydrogen_bonds_accepted": 0}, {"atoms": "Al6–N8", "group": "NH₃", "length_ang": 2.078, "bond_order": 0.33, "charge": -0.8, "hydrogen_bonds_accepted": 0}, {"atoms": "Al6–N9", "group": "NH₃", "length_ang": 2.105, "bond_order": 0.33, "charge": -0.79, "hydrogen_bonds_accepted": 0}, {"atoms": "Al6–F10", "group": "F", "length_ang": 1.831, "bond_order": 0.42, "charge": -0.73, "hydrogen_bonds_accepted": 0}, {"atoms": "Al6–O12", "group": "OH", "length_ang": 1.833, "bond_order": 0.53, "charge": -1.07, "hydrogen_bonds_accepted": 0}, {"atoms": "Al6–O13", "group": "OH", "length_ang": 1.858, "bond_order": 0.51, "charge": -1.03, "hydrogen_bonds_accepted": 0}], "imaginary_modes_counted_as_real_per_cm": ["22i"]}], "barrier": {"at_25_C_kJ_per_mol": {"ωB97M-V": 63.2, "PBE0-D3(BJ)": 62.3, "r²SCAN-D4": 63.8, "LC-ωPBE-D3(BJ)": 62.9, "ωB97M-V in C-PCM": 67.0}, "range_over_the_methods_kJ_per_mol": 4.7, "that_range_as_percent_of_ωB97M-V's_barrier": 7, "by_ωB97M-V_it_runs": "from the reactants' complex to saddle 1", "its_parts_by_ωB97M-V_kJ_per_mol": {"energy_in_a_vacuum": 99.5, "the_continuum": -24.3, "zero_point_energy": -8.3, "thermal_enthalpy": 2.0, "minus_T_times_entropy": -5.7}, "the_same_rise_by_the_structures'_B3LYP-D4_kJ_per_mol": 55.5}, "rates": [{"celsius": 25, "barrier_by_ωB97M-V_kJ_per_mol": 63.2, "log10_of_the_rate_per_second_with_1_mol_per_L_of_etchant": {"ωB97M-V": 1.7, "PBE0-D3(BJ)": 1.9, "r²SCAN-D4": 1.6, "LC-ωPBE-D3(BJ)": 1.8, "ωB97M-V in C-PCM": 1.0}}, {"celsius": 80, "barrier_by_ωB97M-V_kJ_per_mol": 62.6, "log10_of_the_rate_per_second_with_1_mol_per_L_of_etchant": {"ωB97M-V": 3.6, "PBE0-D3(BJ)": 3.7, "r²SCAN-D4": 3.5, "LC-ωPBE-D3(BJ)": 3.7, "ωB97M-V in C-PCM": 3.0}}], "another_path": {"mechanism": "binding first: the metal takes a new group, beside its waters or in place of one, and the bond breaks afterwards", "points": ["the reactants' complex", {"point": "saddle 4", "what": "Between the two ends of its descents, Al6–F10 forms.", "unstable_mode_per_cm": "116i", "that_mode_mostly_changes": ["Al6–F10"], "free_energy_at_25_C_kJ_per_mol": {"ωB97M-V": -61.1, "PBE0-D3(BJ)": -44.2, "r²SCAN-D4": -64.4, "LC-ωPBE-D3(BJ)": -56.3, "ωB97M-V in C-PCM": -37.5}, "energy_without_thermal_terms_by_ωB97M-V_kJ_per_mol": -162.0, "centre": "Al6", "centre's_charge": 1.39, "centre's_neighbours": [{"atoms": "Al6–N5", "group": "NH₂(Al), which leaves", "length_ang": 1.966, "bond_order": 0.46, "charge": -1.01, "hydrogen_bonds_accepted": 0}, {"atoms": "Al6–N7", "group": "NH₂", "length_ang": 1.887, "bond_order": 0.57, "charge": -1.09, "hydrogen_bonds_accepted": 1, "angle_from_the_leaving_atom": 107}, {"atoms": "Al6–N8", "group": "NH₃", "length_ang": 2.034, "bond_order": 0.36, "charge": -0.83, "hydrogen_bonds_accepted": 0, "angle_from_the_leaving_atom": 86}, {"atoms": "Al6–N9", "group": "NH₃", "length_ang": 2.062, "bond_order": 0.34, "charge": -0.81, "hydrogen_bonds_accepted": 0, "angle_from_the_leaving_atom": 148}, {"atoms": "Al6–F10", "group": "F", "length_ang": 2.613, "bond_order": 0.15, "charge": -0.84, "hydrogen_bonds_accepted": 1, "angle_from_the_leaving_atom": 80}, {"atoms": "Al6–O12", "group": "OH", "length_ang": 1.853, "bond_order": 0.54, "charge": -1.02, "hydrogen_bonds_accepted": 0, "angle_from_the_leaving_atom": 95}]}, "intermediate 2", "saddle 3", "the products' complex"], "barrier_at_25_C_kJ_per_mol": {"ωB97M-V": 63.2, "PBE0-D3(BJ)": 66.7, "r²SCAN-D4": 64.8, "LC-ωPBE-D3(BJ)": 65.1, "ωB97M-V in C-PCM": 70.1}}, "other_minima": [{"point": "intermediate 3", "what": "an intermediate with the bond whole, and a new group other than water on the metal", "molecules": "Al₂H₂₀N₇O₂F + OH⁻", "free_energy_at_25_C_kJ_per_mol": {"ωB97M-V": -120.3, "PBE0-D3(BJ)": -106.9, "r²SCAN-D4": -126.6, "LC-ωPBE-D3(BJ)": -114.0, "ωB97M-V in C-PCM": -104.7}, "energy_without_thermal_terms_by_ωB97M-V_kJ_per_mol": -223.8, "centre": "Al6", "centre's_charge": 1.42, "centre's_neighbours": [{"atoms": "Al6–N5", "group": "NH₂(Al), which leaves", "length_ang": 2.044, "bond_order": 0.39, "charge": -1.01, "hydrogen_bonds_accepted": 0}, {"atoms": "Al6–N7", "group": "NH₃", "length_ang": 2.069, "bond_order": 0.34, "charge": -0.8, "hydrogen_bonds_accepted": 0, "angle_from_the_leaving_atom": 88}, {"atoms": "Al6–N8", "group": "NH₃", "length_ang": 2.038, "bond_order": 0.35, "charge": -0.83, "hydrogen_bonds_accepted": 0, "angle_from_the_leaving_atom": 90}, {"atoms": "Al6–N9", "group": "NH₃", "length_ang": 2.077, "bond_order": 0.34, "charge": -0.81, "hydrogen_bonds_accepted": 0, "angle_from_the_leaving_atom": 88}, {"atoms": "Al6–F10", "group": "F", "length_ang": 1.821, "bond_order": 0.45, "charge": -0.71, "hydrogen_bonds_accepted": 0, "angle_from_the_leaving_atom": 90}, {"atoms": "Al6–O12", "group": "OH", "length_ang": 1.87, "bond_order": 0.51, "charge": -1.03, "hydrogen_bonds_accepted": 0, "angle_from_the_leaving_atom": 177}]}], "ways_into_side_wells": [{"from": "intermediate 2", "to": "intermediate 3", "point": "saddle 5", "what": "Between the two ends of its descents, H26 moves from N1 to N9.", "unstable_mode_per_cm": "1257i", "that_mode_mostly_changes": ["N9–H26", "N1–H26"], "free_energy_at_25_C_kJ_per_mol": {"ωB97M-V": -90.9, "PBE0-D3(BJ)": -84.4, "r²SCAN-D4": -108.4, "LC-ωPBE-D3(BJ)": -87.8, "ωB97M-V in C-PCM": -67.6}, "energy_without_thermal_terms_by_ωB97M-V_kJ_per_mol": -187.4, "centre": "Al6", "centre's_charge": 1.4, "centre's_neighbours": [{"atoms": "Al6–N5", "group": "NH₂(Al), which leaves", "length_ang": 2.029, "bond_order": 0.39, "charge": -1.02, "hydrogen_bonds_accepted": 0}, {"atoms": "Al6–N7", "group": "NH₃", "length_ang": 2.127, "bond_order": 0.32, "charge": -0.78, "hydrogen_bonds_accepted": 0, "angle_from_the_leaving_atom": 174}, {"atoms": "Al6–N8", "group": "NH₃", "length_ang": 2.101, "bond_order": 0.33, "charge": -0.81, "hydrogen_bonds_accepted": 0, "angle_from_the_leaving_atom": 91}, {"atoms": "Al6–N9", "group": "NH₂", "length_ang": 1.992, "bond_order": 0.43, "charge": -0.94, "hydrogen_bonds_accepted": 1, "angle_from_the_leaving_atom": 92}, {"atoms": "Al6–F10", "group": "F", "length_ang": 1.84, "bond_order": 0.42, "charge": -0.73, "hydrogen_bonds_accepted": 0, "angle_from_the_leaving_atom": 90}, {"atoms": "Al6–O12", "group": "OH", "length_ang": 1.856, "bond_order": 0.51, "charge": -1.07, "hydrogen_bonds_accepted": 0, "angle_from_the_leaving_atom": 96}], "other_changing_bonds": [{"atoms": "N1–H26", "length_ang": 1.294, "bond_order": 0.45}, {"atoms": "N9–H26", "length_ang": 1.329, "bond_order": 0.42}], "other_imaginary_modes_counted_as_real_per_cm": ["124i"]}], "net_reaction": {"about": "That bond's reaction with the neutral reagent, between separate molecules in the continuum with no explicit water, each at 1 mol/L but for water, which is pure. The form of [NH2][Al]([NH2])(<-[NH3])[NH][Al]([NH2])([NH2])<-[NH3] that is used has NH₂(Al) and NH₂(Al)(Al) in place of the named form's NH(Al)(Al) and NH₃(Al), since none was found that is clearly lower by ωB97M-V. Against eight measured equilibria, ωB97M-V's net reactions are 28 kJ/mol (109%) too favourable for the four in which HF replaces a borate's OH, and 6 (47%) off on average for the rest. Against the NBS tables (Wagman et al., J. Phys. Chem. Ref. Data 11, Suppl. 2, 1982), ωB97M-V in SMD hydrates a lone HF 14 kJ/mol (43%) too weakly, and a water 4 kJ/mol (16%) too strongly, which by itself makes the side with HF too high.", "smiles": "F + [NH2][Al]([NH2])(<-[NH3])[NH][Al]([NH2])([NH2])<-[NH3] >> [NH2][Al]([NH2])(<-[NH3])[F] + [NH2][Al]([NH2])([NH2])<-[NH3]", "free_energy_at_25_C_kJ_per_mol": {"ωB97M-V": -115.7, "PBE0-D3(BJ)": -105.7, "r²SCAN-D4": -115.0, "LC-ωPBE-D3(BJ)": -110.7, "CCSD(T)": -118.2, "ωB97M-V in C-PCM": -116.4}, "energy_without_thermal_terms_by_ωB97M-V_kJ_per_mol": -98.3}, "other_saddles_or_held_points": {"about": "These are the structures' own B3LYP-D4 energies, with no thermal terms, above the reactants' complex. None is on the paths above.", "list": [{"between": ["the products' complex", "intermediate 1"], "is_a_saddle": true, "energy_kJ_per_mol": 75.1, "changing_bonds_ang": ["N–Al 2.75"]}, {"between": ["the reactants' complex", "intermediate 3"], "is_a_saddle": true, "energy_kJ_per_mol": 79.3, "changing_bonds_ang": ["Al–F 2.92"]}, {"between": ["the products' complex", "intermediate 3"], "is_a_saddle": false, "energy_kJ_per_mol": 79.8, "changing_bonds_ang": ["N–Al 3.52"]}, {"between": ["intermediate 1", "a side reaction's product"], "is_a_saddle": true, "energy_kJ_per_mol": 95.2, "changing_bonds_ang": ["Al–N 2.95"]}]}, "starts_in_the_search": 34198, "doubts": ["Some of these results are doubtful; see the notes after them."], "series": ["M(NH₂)₂(NH₃)–NHM(NH₂)₂(NH₃), in which what changes is the element M", "Al(NH₂)₂(NH₃)–NHAl(NH₂)₂(NH₃) with each etchant"], "structures_ang": {"the separate cluster": ["N -0.288 0.144 -3.298", "Al -0.572 0.514 -1.523", "N -0.086 2.144 -0.761", "N -2.333 0.245 -1.113", "N 0.661 -0.712 -0.620", "Al 0.566 -0.879 1.289", "N 1.920 -1.716 2.155", "N -1.065 -1.556 1.669", "N 0.776 1.016 1.747", "H -0.807 0.620 -4.036", "H 0.639 -0.074 -3.661", "H 0.790 2.569 -1.072", "H -0.787 2.887 -0.780", "H -2.863 -0.549 -1.466", "H 1.614 -0.431 -0.881", "H -2.744 0.535 -0.227", "H 0.549 -1.642 -1.037", "H 2.840 -1.302 2.295", "H 2.007 -2.729 2.211", "H -1.889 -1.361 1.104", "H -1.352 -1.898 2.584", "H 0.412 1.588 0.933", "H 0.258 1.290 2.587", "H 1.750 1.297 1.901"], "the reactants' complex": ["N -1.275 -1.712 1.363", "Al 0.330 -0.783 1.664", "N 1.612 -1.266 2.925", "N 1.271 -2.212 0.331", "N 0.844 0.584 0.363", "Al -0.350 1.377 -1.105", "N -1.732 1.807 0.399", "N -1.286 -0.440 -1.314", "N 1.058 0.707 -2.508", "F 0.726 -2.062 -2.451", "O -0.476 0.573 2.706", "O 0.456 3.060 -0.969", "O -1.502 2.010 -2.436", "H -1.286 -2.705 1.131", "H -2.079 -1.529 1.964", "H 2.257 -2.051 2.862", "H 1.624 -0.910 3.879", "H 1.072 -3.170 0.629", "H 1.026 -2.159 -0.676", "H 2.289 -2.117 0.378", "H 1.093 1.395 0.936", "H -1.416 1.436 1.315", "H -2.660 1.418 0.219", "H -2.174 -0.358 -1.811", "H -0.696 -1.111 -1.834", "H 1.075 -0.331 -2.569", "H 2.008 1.021 -2.299", "H 0.839 1.061 -3.441", "H 1.731 0.316 -0.068", "H -1.858 2.815 0.502", "H -1.021 0.221 3.422", "H -1.470 -0.891 -0.393", "H 1.267 3.081 -0.447", "H -1.297 2.925 -2.665"], "saddle 1": ["N 0.798 -1.866 2.631", "Al 1.173 -0.911 0.765", "N -0.572 -1.819 0.156", "N 0.084 0.645 1.606", "N 1.189 0.081 -1.013", "Al -0.167 1.233 -1.681", "N -0.150 1.640 -3.462", "N -2.006 0.799 -1.166", "N 0.103 2.740 -0.623", "F -0.818 -1.156 -2.558", "O 2.066 -2.422 0.143", "O -2.636 -0.182 1.398", "O 2.755 -0.159 1.400", "H 1.016 -2.864 2.584", "H 1.389 -1.478 3.370", "H -1.422 -1.444 0.605", "H -0.550 -2.823 0.342", "H 0.137 1.499 1.020", "H 0.430 0.896 2.534", "H -0.927 0.434 1.705", "H 2.065 0.612 -1.002", "H 0.248 2.507 -3.817", "H -0.159 0.945 -4.205", "H -2.640 1.571 -1.388", "H -2.235 0.010 -1.783", "H 1.019 3.191 -0.624", "H -0.167 -1.795 2.964", "H -0.593 3.487 -0.619", "H 1.326 -0.645 -1.720", "H 2.691 0.767 1.666", "H 3.023 -2.303 0.167", "H -3.546 0.019 1.656", "H -0.693 -1.700 -0.870", "H -2.233 0.491 -0.182"], "intermediate 1": ["N -0.806 -1.318 -0.853", "Al -1.362 -0.510 0.949", "N -0.031 -1.848 1.853", "N -2.560 0.840 -0.114", "N 0.181 0.820 0.785", "Al 1.963 0.455 0.083", "N 1.374 1.422 -1.720", "N 2.163 -1.131 -0.891", "N 3.244 1.775 0.322", "F 2.403 -0.389 1.669", "O -1.801 0.268 2.592", "O -1.311 0.854 -2.693", "O -2.729 -1.791 0.987", "H -1.047 -0.694 -1.645", "H -1.247 -2.222 -1.030", "H 0.049 -2.739 1.357", "H -0.338 -2.074 2.801", "H 2.057 1.257 -2.463", "H -3.529 0.517 -0.148", "H -2.583 1.767 0.318", "H -0.188 1.661 0.336", "H 1.351 2.436 -1.588", "H 0.442 1.166 -2.109", "H 2.683 -1.904 -0.477", "H -1.608 1.000 -3.602", "H 3.515 2.479 -0.362", "H 0.226 -1.444 -0.903", "H 3.950 1.744 1.055", "H 0.322 1.111 1.756", "H -3.348 -1.682 1.720", "H -2.479 -0.210 3.085", "H 2.369 -1.123 -1.890", "H -2.241 0.961 -1.098", "H 0.918 -1.452 1.920"], "saddle 2": ["N 1.799 1.077 -0.467", "Al 1.570 -0.916 -0.590", "N 3.015 -1.164 1.002", "N 0.175 -0.618 -2.090", "N 0.147 -0.781 0.816", "Al -1.512 0.397 0.866", "N -0.691 1.831 -0.275", "N -3.241 1.757 1.085", "N -2.344 -0.440 -0.691", "F -0.814 1.316 2.345", "O 1.316 -2.785 -0.654", "O -2.420 -0.773 2.086", "O 2.977 -1.095 -1.856", "H 0.600 1.514 -0.400", "H 2.275 1.523 -1.255", "H 3.957 -1.274 0.621", "H 2.821 -2.006 1.549", "H 0.298 0.255 -2.606", "H -0.794 -0.600 -1.668", "H 0.202 -1.368 -2.783", "H -0.202 -1.731 0.959", "H -0.752 2.760 0.146", "H -1.105 1.922 -1.206", "H -3.072 2.446 1.821", "H -4.092 1.252 1.343", "H -2.859 -1.302 -0.496", "H 2.288 1.409 0.367", "H -3.001 0.149 -1.209", "H 0.595 -0.563 1.709", "H 3.433 -0.260 -2.017", "H 1.885 -3.184 -1.324", "H -3.454 2.281 0.234", "H -2.057 -0.640 2.971", "H 3.058 -0.389 1.668"], "intermediate 2": ["N 1.924 1.417 -0.814", "Al 0.215 1.100 -1.459", "N 0.891 -0.661 -2.360", "N -0.474 2.763 -0.469", "N -1.069 0.074 -0.451", "Al -0.891 -0.376 1.568", "N -0.621 1.487 2.081", "N -0.963 -2.423 0.939", "N 1.167 -0.574 1.343", "F -0.713 -1.090 3.269", "O -0.385 1.762 -3.029", "O -2.770 -0.347 1.693", "O 1.504 -2.775 -0.544", "H 2.754 0.946 -1.172", "H 2.212 2.317 -0.433", "H 0.185 -1.060 -2.985", "H 1.713 -0.492 -2.946", "H 0.129 3.587 -0.517", "H -1.405 3.067 -0.761", "H -0.542 2.445 0.544", "H -1.299 -0.791 -0.945", "H 0.247 1.659 2.595", "H -1.360 1.843 2.693", "H -0.970 -3.024 1.765", "H -0.148 -2.704 0.359", "H 1.550 0.201 0.773", "H 1.456 -1.436 0.857", "H 1.634 -0.560 2.251", "H -1.954 0.589 -0.450", "H 1.152 -1.430 -1.695", "H -0.223 1.221 -3.813", "H -1.810 -2.646 0.413", "H -3.042 -0.511 2.605", "H 1.905 -3.577 -0.907"], "saddle 3": ["N 1.837 1.030 -0.818", "Al 0.189 0.996 -1.710", "N 0.794 -0.682 -2.768", "N -0.447 2.612 -0.554", "N -1.255 0.042 -1.059", "Al -0.895 -0.498 1.983", "N -0.799 1.381 2.120", "N -0.910 -2.284 1.010", "N 1.127 -0.490 1.613", "F -2.674 -0.449 1.702", "O 0.050 1.909 -3.277", "O -0.816 -1.255 3.635", "O 1.169 -2.759 -0.864", "H 2.647 0.546 -1.207", "H 2.180 1.892 -0.394", "H 0.091 -0.981 -3.449", "H 1.656 -0.535 -3.298", "H -1.347 2.997 -0.851", "H -0.578 2.242 0.420", "H 0.202 3.401 -0.505", "H -1.501 -0.902 -1.343", "H -1.624 1.852 2.493", "H 0.009 1.788 2.594", "H -0.846 -3.041 1.697", "H -0.155 -2.463 0.300", "H 1.385 0.019 0.730", "H 1.554 -1.417 1.553", "H 1.612 -0.004 2.371", "H -2.005 0.405 -0.477", "H 0.957 -1.492 -2.120", "H -0.241 2.826 -3.192", "H -1.804 -2.414 0.533", "H -0.734 -0.609 4.348", "H 1.171 -3.662 -1.212"], "the products' complex": ["N 0.757 -2.493 1.437", "Al -1.236 -1.960 0.584", "N -0.294 -1.822 -1.054", "N -1.153 -0.473 1.763", "N -1.804 -3.627 1.221", "Al 1.148 2.055 -0.666", "N 0.719 2.967 -2.517", "N 1.334 1.241 1.236", "N -0.901 1.587 -0.551", "F 0.681 3.638 0.127", "O -2.897 -1.393 -0.098", "O 1.477 0.440 -1.468", "O 2.933 2.557 -0.780", "H 1.451 -1.762 1.262", "H 1.138 -3.353 1.036", "H -0.865 -1.804 -1.901", "H 0.456 -2.492 -1.233", "H -0.689 -0.619 2.661", "H -2.056 -0.050 1.987", "H 0.733 -2.634 2.450", "H -2.712 -4.022 0.981", "H 1.418 2.705 -3.216", "H 0.745 3.987 -2.444", "H 2.148 0.626 1.298", "H 1.448 1.955 1.959", "H -1.268 1.133 -1.390", "H -1.477 2.414 -0.383", "H -1.071 0.931 0.229", "H -1.189 -4.390 1.497", "H -0.192 2.730 -2.920", "H -3.179 -1.913 -0.861", "H 0.504 0.673 1.493", "H 0.829 -0.286 -1.297", "H 3.065 3.452 -0.444"], "saddle 4": ["N -0.246 2.032 0.265", "Al 1.111 1.141 -0.827", "N 1.998 0.398 0.906", "N 2.431 2.889 -0.512", "N 0.088 -0.624 -0.992", "Al -0.946 -1.607 0.361", "N -0.197 -1.198 2.043", "N -2.217 -0.019 0.348", "N -2.614 -2.734 0.809", "F -2.458 -1.978 -1.738", "O 2.597 0.425 -1.775", "O -0.139 -3.243 0.031", "O 0.443 1.902 -2.422", "H -1.609 0.848 0.301", "H -0.466 2.980 -0.048", "H 2.803 -0.199 0.705", "H 1.289 -0.190 1.406", "H 2.319 3.545 -1.288", "H 2.221 3.410 0.341", "H 3.424 2.648 -0.481", "H -0.589 -0.490 -1.748", "H 0.113 -1.980 2.620", "H -0.700 -0.562 2.665", "H -2.863 0.075 1.134", "H -2.777 -0.083 -0.506", "H -3.302 -2.330 1.447", "H -2.420 -3.687 1.120", "H -3.019 -2.768 -0.140", "H 0.771 -1.257 -1.413", "H -0.459 2.228 -2.308", "H 2.393 0.356 -2.716", "H -0.019 2.134 1.258", "H 0.718 -3.175 -0.408", "H 2.323 1.110 1.564"], "intermediate 3": ["N -2.406 -0.504 0.068", "Al -1.375 0.392 -1.223", "N -2.045 1.564 -2.505", "N -1.369 2.085 0.135", "N 0.563 0.329 -0.979", "Al 1.582 -0.955 0.241", "N 0.536 -2.507 -0.641", "N 0.107 -0.780 1.635", "N 2.542 0.689 1.071", "F 2.892 -1.111 -1.014", "O -1.248 -1.096 -2.383", "O 2.449 -2.132 1.407", "O 0.415 1.958 2.466", "H -2.872 -1.376 -0.180", "H -3.021 0.000 0.707", "H -2.323 1.274 -3.440", "H -2.378 2.513 -2.346", "H -2.322 2.310 0.431", "H -1.028 2.919 -0.349", "H -0.800 2.009 1.001", "H 0.906 1.274 -0.792", "H 0.036 -3.086 0.037", "H 1.172 -3.133 -1.139", "H 0.148 -1.513 2.345", "H 0.155 0.131 2.127", "H 1.884 1.275 1.632", "H 3.297 0.399 1.696", "H 2.969 1.295 0.366", "H 0.956 0.112 -1.898", "H 0.398 2.538 3.241", "H -2.111 -1.466 -2.612", "H -0.835 -0.814 1.190", "H 3.286 -2.433 1.032", "H -0.163 -2.157 -1.325"], "saddle 5": ["N 0.803 -0.420 2.634", "Al 1.526 0.622 1.085", "N 0.509 2.111 1.569", "N 2.119 1.701 -0.655", "N 0.810 -0.737 -0.086", "Al -1.198 -0.764 -0.377", "N -3.264 -0.939 -0.851", "N -0.922 -0.697 -2.459", "N -1.537 -0.924 1.580", "F -1.157 -2.596 -0.539", "O 3.292 0.453 1.467", "O -1.418 1.079 -0.395", "O 1.868 -0.070 -2.919", "H 0.760 0.069 3.531", "H 1.268 -1.311 2.824", "H 0.102 2.191 2.500", "H 0.702 3.053 1.233", "H 1.485 2.478 -0.858", "H 3.048 2.114 -0.547", "H 2.136 1.114 -1.518", "H 1.008 -1.661 0.306", "H -3.620 -0.148 -1.394", "H -3.833 -0.984 -0.003", "H -1.522 -0.001 -2.907", "H -1.131 -1.593 -2.905", "H -0.386 -0.688 2.201", "H -1.877 -1.844 1.870", "H -2.220 -0.251 1.937", "H 1.273 -0.736 -0.997", "H 2.200 0.147 -3.802", "H 3.449 -0.040 2.282", "H 0.060 -0.453 -2.715", "H -0.859 1.509 0.289", "H -3.473 -1.786 -1.384"]}, "notes_on_the_results": {"doubts": ["For saddle 5: a further imaginary mode of 124i cm⁻¹ remained, though it was pushed along that mode and relaxed again."]}, "run_times": ["search by a learned potential (OrbMol-v2) plus a model of solvation, 3 runs (34 atoms): 645 to 1,039 s each on 32 vCPUs (AMD EPYC).", "convergence of saddles, with the descents to their ends, by B3LYP-D4 in C-PCM water, in PySCF, 23 runs (34 atoms): 320 to 1,333 s each on 16 vCPUs (AMD EPYC, Intel Xeon).", "relaxation of the lowest candidates by B3LYP-D4 in C-PCM water, in PySCF, 9 runs (34 atoms): 317 to 806 s each on 16 vCPUs (AMD EPYC, Intel Xeon).", "search by a learned potential (OrbMol-v2) plus a model of solvation, 9 runs (10 to 34 atoms): 32 to 2,508 s each on 16 vCPUs (AMD EPYC, Intel Xeon).", "vibrations by B3LYP-D4 in C-PCM water, in PySCF, 11 runs (34 atoms): 705 to 1,482 s each on 32 vCPUs (AMD EPYC, Intel Xeon).", "def2-TZVPD single points in PySCF, in four functionals in SMD water, and in ωB97M-V also in C-PCM and a vacuum, 20 runs (34 atoms): 529 to 1,384 s each on 8 vCPUs (AMD EPYC, Intel Xeon).", "relaxation of the lowest candidates by B3LYP-D4 in C-PCM water, in PySCF, 2 runs (24 atoms): 136 to 383 s each on 8 vCPUs (AMD EPYC, Intel Xeon).", "vibrations by B3LYP-D4 in C-PCM water, in PySCF, 2 runs (24 atoms): 477 to 552 s each on 16 vCPUs (AMD EPYC).", "def2-TZVPD single points in PySCF, in four functionals in SMD water, and in ωB97M-V also in C-PCM and a vacuum, 6 runs (2 to 24 atoms): 11 to 845 s each on 4 vCPUs (AMD EPYC, Intel Xeon).", "relaxation of the lowest candidates by B3LYP-D4 in C-PCM water, in PySCF, 4 runs (2 to 14 atoms): 12 to 194 s each on 4 vCPUs (AMD EPYC, Intel Xeon).", "vibrations by B3LYP-D4 in C-PCM water, in PySCF, 4 runs (2 to 14 atoms): 7 to 267 s each on 4 vCPUs (AMD EPYC, Intel Xeon).", "search by a learned potential (OrbMol-v2) plus a model of solvation (2 atoms): 11 s on 4 vCPUs (AMD EPYC)."]}